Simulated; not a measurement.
{"formula": "KIn(SeO3)2", "space_group": "Pnma", "property": "lattice thermal conductivity", "of": {"temperature_K": 300}, "method": {"name": "the phonons' Boltzmann equation with three-phonon, four-phonon and isotope scattering, and wave-like tunnelling between branches, on forces from r²SCAN", "program": "The DFT code, phono3py 4.13 and FourPhonon 1.3, with our own scripts for the force constants", "known_error": "In our test of r²SCAN near 300 K on 7 crystals with such strongly damped phonons, it was typically a factor of 1.4 from the measured value, and mostly too low."}, "notes": ["The conductivity is a mean over directions, for the perfect lattice as it is at 0 K, whether or not that survives to this temperature.", "The force constants were fitted to the forces in 36 randomly displaced supercells, with Born charges found by perturbation theory with r²SCAN.", "The strongest bonds set the cubic forces' share, which says little of a loosely held atom.", "The carriers' medians are weighted by the heat that each mode carries, and that of the free path needn't be the product of the other two. These medians follow whichever modes still carry the heat, so more scattering can raise them.", "The carriers' speed along a direction is only its part that way, and the figures that name no direction are of the mean.", "Branches are counted from the lowest at each wavevector.", "The phonons' mesh has 105 wavevectors, and a listed mode's share of the heat is that of all its equivalent wavevectors together. The modes nearest Γ also stand for the longer waves that the mesh misses, so their shares, and those of the lowest frequencies, depend on the mesh. The four-phonon rates are sampled at random, so the lifetime and share of a mode that is scattered mostly that way can be far off.", "Tunnelling between branches is in the conductivity, and is left out of the shares of the heat and of the medians.", "An element's sites are numbered in the order in which the structure lists them.", "Wavevectors q are in the reciprocal axes of the conventional cell.", "The remaining notes are on the crystal's structure and ground state.", "The gap in r²SCAN is typically 20 to 30% too narrow, by our tests."], "caution": "Some of these results are doubtful; see the notes after them.", "structure": {"cell": {"a": 13.27, "b": 5.579, "c": 8.393}, "sites": [["K", "4c", 0.1232, 0.25, 0.007], ["In", "4c", 0.3994, 0.25, 0.1918], ["Se", "4c", 0.2073, 0.25, 0.4856], ["Se", "4c", 0.4379, 0.25, 0.7916], ["O", "4c", 0.331, 0.25, 0.4279], ["O", "4c", 0.4863, 0.25, 0.9779], ["O", "8d", 0.0006, 0.5143, 0.2064], ["O", "8d", 0.2111, 0.0128, 0.6136]], "relaxed_in": "r²SCAN", "starting_structure": "a measured one from the Crystallography Open Database"}, "values": {"conductivity_W_per_m_K": 1.7, "conductivity_by_axis_W_per_m_K": {"a": 1.3, "b": 2.5, "c": 1.2}, "isotopically_pure_conductivity_W_per_m_K": 1.7, "conductivity_in_100_nm_grains_W_per_m_K": 1.4, "conductivity_by_axis_within_one_100_nm_grain_W_per_m_K": {"a": 1.0, "b": 2.2, "c": 0.97}, "frequency_below_which_heat_is_carried_in_100_nm_grains_cm-1": {"50%": 45, "90%": 158}, "percent_of_heat_by_the_lowest_three_branches_in_100_nm_grains": 54, "lattice_thermal_diffusivity_mm2_per_s": 0.8, "isochoric_heat_capacity_MJ_per_m3_K": 2.09, "heat_carriers": {"median_free_path_nm": 19, "median_speed_km_per_s": 2.2, "median_lifetime_ps": 8.1, "percent_of_heat_capacity_that_carries_half_the_heat": 0.77}, "heat_carriers_along_the_best_direction": {"median_speed_km_per_s": 2.0, "median_lifetime_ps": 5.5, "percent_of_heat_capacity_that_carries_half_the_heat": 0.59}, "heat_carriers_along_the_worst_direction": {"median_speed_km_per_s": 1.5, "median_lifetime_ps": 11, "percent_of_heat_capacity_that_carries_half_the_heat": 0.26}, "frequency_below_which_heat_is_carried_cm-1": {"50%": 39, "90%": 141}, "percent_of_heat_by_frequency_cm-1": {"0 to 20": 9, "20 to 40": 41, "40 to 60": 26, "60 to 80": 7, "80 to 100": 2, "100 to 120": 3, "120 to 140": 2, "140 to 160": 2, "160 to 180": 2, "180 to 200": 1, "over 200": 5}, "percent_of_heat_by_branch": {"1": 25, "2": 23, "3": 14, "4": 7, "5": 7, "6": 2, "7 to 120": 22}, "modes_that_carry_the_most_heat": [{"branch": 2, "at": "q = (0, 1/7, 0)", "equivalent_wavevectors": 2, "frequency_cm-1": 24, "speed_km_per_s": 2.8, "lifetime_ps": 28, "percent_of_heat": 4.1}, {"branch": 1, "at": "q = (1/3, 0, 1/5)", "equivalent_wavevectors": 4, "frequency_cm-1": 16, "speed_km_per_s": 1.7, "lifetime_ps": 43, "percent_of_heat": 3.9}, {"branch": 1, "at": "q = (1/3, 1/7, 1/5)", "equivalent_wavevectors": 8, "frequency_cm-1": 26, "speed_km_per_s": 2.3, "lifetime_ps": 12, "percent_of_heat": 3.6}, {"branch": 3, "at": "q = (1/3, 0, 0)", "equivalent_wavevectors": 2, "frequency_cm-1": 25, "speed_km_per_s": 2.7, "lifetime_ps": 20, "percent_of_heat": 2.9}, {"branch": 2, "at": "q = (1/3, 0, 0)", "equivalent_wavevectors": 2, "frequency_cm-1": 20, "speed_km_per_s": 2.4, "lifetime_ps": 25, "percent_of_heat": 2.9}, {"branch": 1, "at": "q = (1/3, 0, 0)", "equivalent_wavevectors": 2, "frequency_cm-1": 19, "speed_km_per_s": 2.3, "lifetime_ps": 27, "percent_of_heat": 2.7}, {"branch": 3, "at": "q = (0, 1/7, 0)", "equivalent_wavevectors": 2, "frequency_cm-1": 46, "speed_km_per_s": 4.8, "lifetime_ps": 6.3, "percent_of_heat": 2.7}, {"branch": 4, "at": "q = (0, 1/7, 1/5)", "equivalent_wavevectors": 4, "frequency_cm-1": 54, "speed_km_per_s": 3.9, "lifetime_ps": 5.5, "percent_of_heat": 2.7}], "heat_capacity_weighted_anharmonic_linewidth_percent_of_frequency": 5.0, "that_linewidth_without_four_phonon_scattering_percent": 3.1, "cubic_forces_at_classical_thermal_displacements_percent_of_harmonic": 17, "four_phonon_percent_of_heat_carrying_phonons_scattering": 20, "tunnelling_percent_of_conductivity": 23}, "ground_state": {"method": "r²SCAN", "program": "dft", "energy_above_hull_meV_per_atom": 0, "magnetic_order": "none"}, "notes_on_the_results": {"notes": ["The conductivity would be 26% higher without four-phonon scattering, and unchanged in the relaxation-time approximation.", "Our own correction for the longest sound waves, which phono3py's mesh samples poorly, gives 15% of the conductivity.", "The grains' walls are taken to scatter every phonon. The conductivity in grains includes 0.39 W/(m K) of tunnelling, which was calculated again with the walls' scattering added to the modes' widths. The values by axis within one grain include tunnelling.", "Tunnelling isn't calculated again for the mean values without four-phonon scattering and with one isotope of each element, but is held at 0.39 W/(m K).", "By the fitted force constants, the lowest optical mode at Γ is 50 cm⁻¹, moving the atoms mostly along b, with 42% of its kinetic energy on Se (35% on Se1), 34% on In and 19% on O (10% on O4); and the lowest mode of the waves that double the cell, at q = (1/2, 0, 1/2), is 28 cm⁻¹, with 37% of its kinetic energy on Se (22% on Se2 and 15% on Se1), 32% on In and 22% on O. Under 40 cm⁻¹ the fit can be off by tens of cm⁻¹, and can hide a weak instability. A mode can be low because its atoms are heavy, so these shares needn't show which atom is held most loosely.", "At 300 K its phonons are strongly damped. Heat then also shifts their frequencies, which is left out, and can change the value by a third or more.", "A separate calculation of its harmonic spectrum, by frozen waves, found no imaginary mode at its own wavevectors."]}, "run_times": {"this_property": ["Drawing of randomly displaced supercells: 4 s on 4 vCPUs (AMD EPYC).", "r²SCAN single point, 40 runs: from 12 s (120 atoms, 2 k-points) to 1.9 min (200 atoms, 4 k-points) on 16 vCPUs (Intel Xeon), summing to 26 min.", "r²SCAN DFPT permittivity and Born charges with their ground state (40 atoms, 16 k-points, further k-points of its own for the field's response): 81 s on 16 vCPUs (Intel Xeon).", "phono3py and FourPhonon, phonon Boltzmann transport with three-phonon scattering and randomly sampled four-phonon processes, after a fit of force constants to given forces (40 atoms, 105 three-phonon q-points): 9.2 min on 16 vCPUs (AMD EPYC).", "Together these used 9.7 vCPU-hours."]}}